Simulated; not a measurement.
{"formula": "SrCrO4", "space_group": "I4_1/a", "property": "point defect", "of": {"defect": "Cl on O's site"}, "method": {"name": "r²SCAN supercell at one k-point, searched from several starting structures in PBEsol, corrected for its size, and set against HSE06's band edges", "program": "VASP 6.6.1, with our DFT code for the band edges and the permittivity, and pydefect 0.10.1 for the correction"}, "notes": ["Charges from +1 to −1 were calculated, in a supercell of 60 atoms whose images lie 10.3 Å apart. There, at one mean-value k-point, away from Γ, VASP relaxed ten defect structures with PBEsol, and then, with r²SCAN, the best at each charge that the defect held. A relaxation stops, often at its first step in the second functional, once it is predicted to gain under 4 meV more in the first or 8 meV in the second, and that gain is counted. One that runs out of steps may have up to 50 meV left. The size correction (after Kumagai and Oba) uses a static permittivity of 8.1 to 12.0 by axis.", "Only the nearest neighbours are listed, so longer bonds may be left out. In such a compound of Cr, HSE06's gap may be too wide as well as too narrow, and the levels' depths err with it. The edges' error also passes into the formation energies of charged states, and of those with a shallow or localised carrier.", "The remaining notes are on the crystal's structure and ground state.", "In a chromate or an alkali metal's vanadate, the gap in r²SCAN can be too wide, as four were by 15 to 23% in our tests."], "caution": "Some of these results are doubtful; see the notes after them.", "structure": {"origin_choice": 2, "cell": {"a": 5.189, "c": 12.325}, "sites": [["Sr", "4a", 0, 0.25, 0.125], ["Cr", "4b", 0, 0.25, 0.625], ["O", "16f", 0.1067, 0.0101, 0.6995]], "relaxed_in": "r²SCAN", "starting_structure": "a calculated one from the Open Quantum Materials Database"}, "values": {"host_band_gap_eV": 3.85, "stable_charges": [1, 0], "further_charges_may_be_stable": true, "transition_levels": [{"charges": "+1/0", "above_valence_band_eV": 2.15, "below_conduction_band_eV": 1.7}], "formation_energy_with_fermi_level_at_valence_band_top_eV": {"+1": -0.29, "0": 1.86}, "formation_energy_with_fermi_level_in_mid_gap_eV": 1.63, "growth_for_these_energies": {"favours_the_defect": "most", "chemical_potentials_from_elements_at_0_K_eV": {"Cl": -1.2, "O": -1.19}, "in_equilibrium_with": ["Cl₂ gas at 1000 K and 1 bar", "solid SrCl₂ from the Materials Project", "solid Cr₂O₃ from the Materials Project"]}, "unpaired_electrons": {"+1": 0, "0": 1}, "capture_of_a_carrier": {"charge_before": 0, "captures": "hole", "zero_phonon_line_eV": 2.15, "relaxation_energy_eV": 0.82, "mean_phonon_energy_meV": 78, "huang_rhys_factor": 10.5, "classical_barrier_to_nonradiative_capture_eV": 0.55, "emission_peak_if_radiative_eV": 1.34, "emission_width_at_300_K_eV": 0.62}}, "ground_state": {"method": "r²SCAN", "program": "our DFT code", "energy_above_hull_meV_per_atom": 14, "magnetic_order": "none"}, "notes_on_the_results": {"notes": ["Aligned by the mean electrostatic potential, HSE06's valence-band top lies 0.68 eV below r²SCAN's, and its conduction-band bottom 0.47 eV above r²SCAN's, whose gap is 2.70 eV with the supercell's settings. Unless it is said below, a deep level stays put while those edges move, so its depth changes by that edge's shift.", "At a charge of +1, it has 1 Cr at 2.37 Å, 2 O at 2.73 to 2.82 Å and 2 Sr at 2.84 to 2.86 Å, where O had 1 Cr at 1.64 Å, 2 Sr at 2.61 Å and 2 O at 2.66 Å, and one Cr atom has moved 0.9 Å away from the defect's site. At a charge of 0, with one unpaired electron and 75% of the atoms' spin on one Cr, it has 1 Cr at 2.34 Å, 1 O at 2.80 Å and 2 Sr at 2.83 Å, where O had 1 Cr at 1.64 Å, 2 Sr at 2.61 Å and 1 O at 2.66 Å, and one Cr atom has moved 0.8 Å away from the defect's site.", "At a charge of 0 the defect can capture a hole from the valence-band top, which frees 2.15 eV. The atoms then move, by 2.3 amu^½ Å in mass-weighted distance, and give 0.82 eV to phonons, so the emission peaks at 1.34 eV. Of that relaxation, 0.34 eV is the correction for the cell's size, mostly for the ions' polarisation beyond it. The motion and its forces are only those within the cell. By the forces that set off that motion, the phonons' mean energy is 78 meV, and so the Huang–Rhys factor is 10. That makes the band 0.59 eV wide at half its height in the cold, and 0.62 eV at 300 K. The two states' parabolas cross 0.55 eV up, which is the classical barrier to capture without light. Any error in HSE06's gap passes into these energies. Stiff modes rule the phonons' mean energy, so the Huang–Rhys factor is a lower bound. The hole is taken from its band's edge, though by this method it first traps itself in this crystal, by 0.45 eV, which would lower the zero-phonon line by as much. In our tests in GaN, this method's emission peaks were 0.15 to 0.9 eV too low.", "At a charge of −1 the extra electrons spread widely from each of the search's usual starting structures that settled in PBEsol, whose conduction band lies too low. So three distorted starting structures were relaxed again at a k-point where that band lies 0.12 eV higher. None gave a settled structure with those electrons localised in the gap. A DX centre isn't ruled out.", "With the Fermi level at the valence-band top, the formation energy is 6.77 eV at a charge of −1. By these runs that charge is never stable, and in a larger cell the defect may not keep it.", "Cl₂ and O₂ are taken as no richer than at 1000 K and 1 bar, and all else is at 0 K. With the Fermi level less than 0.29 eV above the valence-band top its energy is below zero, so it would form until it had pushed the Fermi level back. The supercell's shape and volume were held, and the strain around this Cl reaches its images, so the formation energies may be too high or too low.", "The remaining notes are on the crystal's structure and ground state.", "The crystal lies 14 meV per atom above another structure of this formula, a measured one (COD 9014695) in space group P2_1/c."], "on_the_method": {"known_error": "Twenty donors' levels were 0.15 eV from measured ones on average, but the seven deeper than 0.1 eV were 0.4 off and the worst 1.4; formation energies were 0.5 eV off for Schottky and Frenkel pairs, nearly all in halides, and a like calculation of neutral oxygen vacancies was 0.8 eV off."}}, "run_times": {"this_property": ["Our DFT code, r²SCAN single point (12 atoms, 75 k-points): 6 s on 4 vCPUs (Intel Xeon 6975P-C).", "Our DFT code, HSE06 single point with band energies (12 atoms, 75 k-points, bands at 2 k-points): 30 s on 16 vCPUs (Intel Xeon).", "Our DFT code, r²SCAN single point with band energies (12 atoms, 128 k-points, bands at 4 k-points): 11 s on 4 vCPUs (Intel Xeon).", "Our DFT code, r²SCAN DFPT Γ-point phonons, permittivity and Born charges with their ground state (12 atoms, 128 k-points, further k-points of its own for the field's response): 23 s on 16 vCPUs (AMD EPYC).", "pydefect, finite-size charge corrections, 12 runs: 2 to 3 s each on 4 vCPUs (AMD EPYC), summing to 28 s.", "Its runs, timed or not, include those on the perfect crystal, and any on an element, but not those behind its hull of competing phases."]}}